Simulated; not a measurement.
{"material": "amorphous Si₄₄B₃₅Al₂₁ oxide", "family": "silicate glasses and oxynitrides", "design": {"base": "Si", "second": "Al", "second_percent": 21, "third": "B", "third_percent": 35, "fourth": null, "fourth_percent": 0, "nitrogen": 0}, "nominal_atomic_percent": {"Al": 7.72, "B": 12.87, "O": 63.24, "Si": 16.18}, "method": "One cell of this glass, which learned potentials quenched from the melt and DFT then relaxed. One cell's values scatter about the glass's. Springs kept the hot anions from pairing. So fast a quench leaves more disorder than a real glass has, and the composition may really crystallise or unmix. VASP then calculated the cells in r²SCAN+rVV10 at one k-point, without spin. A cell counts as relaxed if no force is over 0.15 eV/Å. A learned potential proposes how the ions follow a strain or a field, and directions in which it slides are pinned. That can leave one cell's modulus a fifth too high. The moduli are Voigt's averages, an upper bound. Neighbours are counted within 1.32 times the cation's usual distance to its three nearest anions, and their means are over the cations. The mean bond length averages each kind of bond's median. The formation energy is from the elements' crystals and molecules, whose runs had their own cutoff and k-meshes, with no correction. The electrons' responses are plain r²SCAN's. The spectrum is of independent electrons on a finer mesh, with the empty bands raised by HSE06's shift. Tauc's line is fitted where α is 30,000 to 200,000 per cm, and no gap is given where it ends well below the cells' lowest transitions. The index is at 633 nm, from ε∞ in a finite field, with that spectrum's dispersion.", "check_against_measurements": {"summary": "Against measurements on dense films and bulk glasses of oxides and oxynitrides, this method's mean error, and its root-mean-square error in a change, were: density 1% low and 5% (45 cases); Young's modulus 18% low and 21% (29 cases); index 1% high and 3% (34 cases); dielectric constant κ 3% low and 37% (76 cases); Tauc gap 13% low and 23% (31 cases, and 1 with no value). Over amorphous materials of all sorts, they were 1% high and 2% for 50 bond lengths, and 1% high and 13% for 53 coordination numbers. No formation energy or thermal conductivity was compared.", "properties": {"density": {"bar": "met", "least_change_taken_as_resolved": "12%"}, "Young's modulus": {"bar": "missed, with an error in a change of 21% (23% among films), against a bar of 11% and 64% for predicting no change", "least_change_taken_as_resolved": "26%"}, "refractive index": {"bar": "missed, with an error in a change of 4.1% among films, against a bar of 3.5% and 19% for predicting no change", "least_change_taken_as_resolved": "7%"}, "dielectric constant κ": {"bar": "missed, with an error in a change of 37% (45% among films), against a bar of 15% and 90% for predicting no change", "least_change_taken_as_resolved": "57%"}, "Tauc gap": {"bar": "missed, with an error in a change of 23%, against a bar of 9% and 39% for predicting no change", "least_change_taken_as_resolved": "26%"}, "mean bond length": {"bar": "missed, with an error in a change of 2.7% among films, against a bar of 2% and 22% for predicting no change", "least_change_taken_as_resolved": "4%"}, "mean coordination number": {"bar": "missed, with an error in a change of 13% (15% among films), against a bar of 10% and 69% for predicting no change", "least_change_taken_as_resolved": "17%"}}}, "atoms_in_the_cell": {"Al": 8, "B": 12, "O": 62, "Si": 16}, "density_g_per_cm3": 2.007, "youngs_modulus_gpa": 52.235, "mean_coordination": 3.722, "mean_bond_length_angstrom": 1.592, "formation_energy_ev_per_atom": -2.816, "static_dielectric_constant": 3.903, "refractive_index": 1.45, "tauc_gap_ev": 7.298, "bulk_modulus_gpa": 34.276, "shear_modulus_gpa": 20.961, "electronic_dielectric_constant": 2.08, "hse06_gap_between_levels_at_gamma_ev": 5.317, "failures": [], "structure_from_the_learned_potential": {"cubic_cell_side_angstrom": 11.39, "positions_angstrom": {"Al": [[11.284, 0.053, 5.912], [1.019, 4.992, 0.593], [10.81, 4.573, 6.157], [3.111, 9.623, 2.84], [6.168, 6.097, 5.2], [1.762, 2.715, 5.016], [4.279, 11.306, 8.2], [8.567, 5.344, 4.629]], "B": [[8.419, 3.695, 7.173], [4.864, 3.843, 9.092], [9.122, 6.094, 10.585], [10.105, 0.719, 3.245], [8.945, 1.979, 8.893], [6.984, 10.599, 0.534], [1.732, 1.135, 7.389], [3.591, 2.676, 7.126], [6.309, 5.043, 7.769], [2.6, 9.043, 8.702], [6.496, 10.212, 7.074], [4.793, 10.671, 1.663]], "O": [[10.408, 6.122, 5.401], [2.984, 8.175, 7.712], [9.082, 4.215, 6.062], [3.142, 10.236, 8.9], [7.293, 10.639, 8.125], [1.265, 1.151, 1.401], [5.673, 4.9, 9.012], [7.642, 9.781, 1.406], [10.027, 1.369, 9.503], [2.273, 2.561, 3.364], [11.035, 8.378, 11.195], [4.333, 3.428, 10.293], [9.826, 8.502, 2.134], [5.995, 6.017, 6.934], [2.853, 1.197, 10.724], [1.025, 0.708, 8.433], [0.392, 3.787, 2.011], [9.594, 4.707, 3.327], [7.68, 1.661, 9.23], [1.083, 10.177, 6.128], [9.219, 2.853, 7.888], [9.394, 6.475, 0.425], [5.232, 10.66, 6.909], [10.872, 10.256, 9.455], [7.176, 4.003, 7.496], [2.056, 5.824, 8.589], [6.958, 4.788, 4.443], [3.035, 3.241, 6.059], [1.137, 1.431, 6.158], [2.257, 3.369, 0.584], [7.789, 7.071, 4.966], [8.334, 9.507, 3.984], [9.63, 8.555, 6.089], [4.742, 6.731, 4.495], [1.279, 10.449, 11.332], [10.164, 2.076, 2.928], [10.18, 0.113, 7.208], [2.527, 6.299, 5.996], [3.408, 11.001, 1.388], [0.202, 4.331, 7.647], [7.022, 9.277, 6.211], [1.927, 3.274, 9.321], [7.495, 10.877, 10.708], [4.846, 9.875, 2.728], [4.537, 3.184, 7.91], [0.173, 3.607, 4.75], [2.324, 6.313, 3.434], [10.589, 0.303, 4.406], [2.488, 5.878, 0.836], [0.311, 6.583, 1.619], [8.8, 5.736, 9.465], [0.462, 7.397, 7.129], [3.134, 1.315, 7.512], [1.571, 8.581, 9.502], [2.417, 8.411, 1.807], [2.935, 8.594, 4.611], [5.345, 0.547, 9.388], [0.367, 8.246, 4.577], [9.538, 11.238, 2.352], [1.766, 10.465, 3.59], [5.745, 11.131, 0.839], [0.309, 4.926, 10.413]], "Si": [[1.035, 4.622, 8.99], [2.017, 6.9, 1.957], [1.622, 2.616, 1.925], [0.514, 9.426, 10.358], [2.008, 6.921, 7.404], [2.215, 0.216, 0.453], [2.888, 2.793, 10.524], [10.912, 7.611, 5.822], [3.199, 6.936, 4.666], [6.909, 0.235, 9.372], [8.838, 9.769, 2.487], [1.479, 9.426, 4.778], [10.825, 0.253, 8.653], [10.483, 7.548, 1.041], [8.181, 8.625, 5.336], [10.653, 3.56, 3.287]]}}, "structure_relaxed_by_dft": {"cubic_cell_side_angstrom": 11.392, "positions_angstrom": {"Al": [[11.283, 0.066, 5.921], [1.016, 4.973, 0.581], [10.817, 4.567, 6.15], [3.076, 9.62, 2.831], [6.168, 6.111, 5.212], [1.753, 2.715, 5.023], [4.286, 11.332, 8.196], [8.559, 5.334, 4.649]], "B": [[8.433, 3.715, 7.203], [4.862, 3.857, 9.105], [9.143, 6.134, 10.515], [10.127, 0.711, 3.244], [8.965, 1.986, 8.925], [6.98, 10.587, 0.539], [1.741, 1.137, 7.4], [3.591, 2.692, 7.134], [6.311, 5.075, 7.792], [2.621, 9.045, 8.691], [6.504, 10.232, 7.068], [4.779, 10.649, 1.671]], "O": [[10.415, 6.118, 5.409], [2.996, 8.167, 7.702], [9.089, 4.208, 6.073], [3.153, 10.248, 8.871], [7.302, 10.652, 8.125], [1.251, 1.149, 1.401], [5.666, 4.92, 9.033], [7.646, 9.792, 1.427], [10.049, 1.367, 9.532], [2.254, 2.556, 3.371], [11.067, 8.363, 11.194], [4.328, 3.428, 10.3], [9.827, 8.486, 2.112], [5.999, 6.046, 6.948], [2.862, 1.192, 10.738], [1.029, 0.712, 8.441], [0.387, 3.796, 2.01], [9.582, 4.702, 3.338], [7.698, 1.655, 9.25], [1.074, 10.184, 6.13], [9.234, 2.881, 7.935], [9.402, 6.476, 0.367], [5.241, 10.695, 6.9], [10.884, 10.243, 9.44], [7.197, 4.04, 7.54], [2.064, 5.814, 8.587], [6.948, 4.781, 4.482], [3.011, 3.253, 6.076], [1.145, 1.43, 6.164], [2.236, 3.366, 0.579], [7.793, 7.069, 4.971], [8.375, 9.496, 3.99], [9.619, 8.541, 6.131], [4.74, 6.74, 4.501], [1.273, 10.455, 11.325], [10.186, 2.07, 2.919], [10.181, 0.14, 7.217], [2.518, 6.291, 5.988], [3.388, 10.98, 1.392], [0.218, 4.322, 7.629], [7.028, 9.296, 6.204], [1.929, 3.265, 9.32], [7.491, 10.864, 10.713], [4.818, 9.863, 2.748], [4.536, 3.21, 7.913], [0.168, 3.604, 4.748], [2.319, 6.303, 3.427], [10.595, 0.31, 4.417], [2.481, 5.869, 0.82], [0.301, 6.561, 1.615], [8.869, 5.819, 9.369], [0.473, 7.407, 7.136], [3.145, 1.321, 7.521], [1.595, 8.582, 9.502], [2.397, 8.401, 1.799], [2.902, 8.587, 4.598], [5.354, 0.558, 9.388], [0.332, 8.252, 4.585], [9.575, 11.221, 2.348], [1.73, 10.459, 3.576], [5.725, 11.094, 0.831], [0.303, 4.921, 10.403]], "Si": [[1.036, 4.613, 8.982], [2.009, 6.886, 1.947], [1.609, 2.613, 1.927], [0.526, 9.42, 10.349], [2.016, 6.913, 7.404], [2.207, 0.213, 0.458], [2.884, 2.787, 10.531], [10.904, 7.607, 5.843], [3.192, 6.932, 4.66], [6.918, 0.236, 9.381], [8.86, 9.76, 2.485], [1.451, 9.428, 4.775], [10.833, 0.253, 8.664], [10.486, 7.531, 1.021], [8.185, 8.623, 5.345], [10.65, 3.562, 3.283]]}}, "run_times": ["melt and quench on the learned potential PET-MAD-S 1.6 (with VASP's single points, to correct its pressure), 6 runs (98 to 103 atoms): 4,295 to 6,177 s each on 4 vCPUs (AMD EPYC, Intel Xeon).", "r²SCAN+rVV10 relaxation in VASP, 6 runs (98 to 103 atoms): 375 to 843 s each on 16 vCPUs (AMD EPYC, Intel Xeon).", "r²SCAN response to a field in VASP, 4 runs (98 atoms): 517 to 1,448 s each on 16 vCPUs (AMD EPYC, Intel Xeon).", "r²SCAN response to a field in VASP (again, by damped steps, as the Born charges had missed their sum rule), 3 runs (98 atoms): 1,721 to 3,617 s each on 16 vCPUs (AMD EPYC).", "r²SCAN+rVV10 force constants in VASP, 4 runs (98 atoms): 549 to 908 s each on 16 vCPUs (AMD EPYC).", "r²SCAN+rVV10 elastic constants in VASP, 6 runs (98 to 103 atoms): 648 to 1,411 s each on 16 vCPUs (AMD EPYC, Intel Xeon).", "HSE06 levels in VASP, 4 runs (98 atoms): 121 to 149 s each on 16 vCPUs (AMD EPYC, Intel Xeon).", "r²SCAN optical spectrum in VASP, 4 runs (98 atoms): 313 to 621 s each on 16 vCPUs (AMD EPYC, Intel Xeon)."]}